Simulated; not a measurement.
{"formula": "GeV4S8", "space_group": "I-4m2", "property": "band gap and magnetic moments under pressure", "method": {"name": "r²SCAN, from cells of slightly less and more volume with the shape and atoms relaxed, at 0 K", "program": "dft", "known_error": "In our tests of r²SCAN on nine mostly stiff crystals without moments, the gap's dE/d ln V was on average 1.0 eV from the measured one and its dE/dP 7 meV per GPa, though a soft crystal's error per GPa can be many times that, and those tests say nothing of a magnet's slopes."}, "notes": ["The remaining notes are on the crystal's structure and ground state.", "r²SCAN can choose the wrong magnetic order, or give one to a crystal that really has none."], "caution": "Some of these results are doubtful; see the notes after them.", "values": {"gap_slope_with_pressure_meV_per_GPa": -17.0, "gap_slope_with_log_volume_eV": 1.08, "least_direct_gap_slope_with_log_volume_eV": 0.99, "log_moment_slope_with_log_volume": 1.31, "hydrostatic_bulk_modulus_GPa": 63.3}, "structure": {"cell": {"a": 6.941, "c": 9.751}, "sites": [["Ge", "2a", 0, 0, 0], ["V", "8i", 0.2163, 0, 0.3938], ["S", "8i", 0.252, 0, 0.6262], ["S", "8i", 0.2683, 0, 0.1338]], "relaxed_in": "r²SCAN", "starting_structure": "a calculated one from the Materials Project"}, "measured": ["The measured bulk modulus is 105 ± 4 GPa, at room temperature, by x-ray diffraction under pressure, on a powder (Wang et al., Chemistry of Materials, 2024).", "A bulk modulus that is fitted to volumes under pressure depends on how fast the fit lets it rise with pressure, and can be off by several per cent. At room temperature it also tends to lie below its value at 0 K."], "ground_state": {"method": "r²SCAN", "program": "dft", "energy_above_hull_meV_per_atom": 4, "band_gap_eV": 0.14, "magnetic_order": "antiferromagnetic"}, "notes_on_the_results": {"notes": ["With 1% less and more volume (steps of 0.01 in ln V), and the shape and atoms relaxed, in the same magnetic order, the pressure changes by +0.65 and −0.62 GPa, which is a bulk modulus of 63.3 GPa. Each 1% of volume changes a by 0.34% and c by 0.31%.", "The r²SCAN gap changes by −11 meV when squeezed and by +10 meV when stretched, so dE/d ln V is 1.08 eV and dE/dP is −17.0 meV per GPa.", "The least direct gap changes by −10 meV when squeezed and by +10 meV when stretched, so its dE/d ln V is 0.99 eV and its dE/dP is −15.6 meV per GPa.", "The integral of the spin density's size, which is 0.57 μB per atom, changes by −1.34% when squeezed and by +1.28% when stretched, so d ln m/d ln V is 1.31.", "A slope of under 1 eV in the volume is within the method's error, so even its sign is unsure.", "The remaining notes are on the crystal's structure and ground state.", "The crystal's structure is within 0.1 Å of space group F-43m.", "The crystal's relaxation began in space group Imm2 with 13 atoms in the primitive cell, and ended within 0.03 Å of the higher symmetry of space group I-4m2.", "In its magnetic order, a distortion strains the crystal by up to 0.7% and shifts atoms by up to 0.03 Å, which is averaged out in the structure that is given.", "Calculated moments can open a gap as narrow as this crystal's in one that is really a metal, as r²SCAN's do in TaSe₂, though a real gap may also be wider."]}, "run_times": {"this_property": ["r²SCAN relaxation in a fixed cell, 7 runs (26 atoms, 96 k-points, spin-polarised): from 26 s (1 step) to 2.1 min (6 steps) on 16 vCPUs (AMD EPYC), summing to 9.2 min.", "r²SCAN single point with band energies, 3 runs (26 atoms, 96 k-points, bands at 79 k-points, spin-polarised): 79 to 84 s each on 16 vCPUs (AMD EPYC), summing to 4.1 min.", "Together these used 3.6 vCPU-hours."]}}